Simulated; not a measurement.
{"formula": "SiP", "space_group": "R-3m", "property": "one free layer's structure and bands, and the energy to peel it off the crystal", "method": {"name": "r²SCAN+rVV10, with HSE06 for the gap that is marked so", "program": "dft", "known_error": "In our tests its exfoliation energies lay within the wide scatter of measurements for three crystals and 35% under the one measurement for a fourth, the gaps of 11 monolayers were on average a fifth narrower than tunnelling spectra give on a substrate (which itself narrows them), and the ionisation energies of three dichalcogenides were within 0.15 eV of the usual values on a substrate, so that with the narrow gaps their affinities came out 0.4 to 0.6 eV too large, while wide-gap BN's ionisation energy was 1.5 eV too small. Those tests were all without HSE06."}, "notes": ["Here k is in the reciprocal vectors of the layer's cell.", "The layer's values leave out spin–orbit coupling.", "The layer was relaxed with about 14 Å of vacuum between its images, keeping its symmetry, and wasn't tested for distortions or unstable vibrations. Its cell is converged to about 0.3% by its stress, with any steps made between relaxations in fixed cells.", "The space group and the ground state are the bulk crystal's, as are the sizes of the errors in the later notes, though their warnings about the method hold for the layer too."], "caution": "Some of these results are doubtful; see the notes after them.", "structure": {"free_layer": {"layer_group_in_its_standard_setting": "p-3m1", "cell": {"a": 3.527, "b": 3.527, "gamma": 120.0}, "columns": ["element", "x", "y", "height_Å"], "atoms": [["Si", 0.0, 0.0, -1.167], ["Si", 0.0, 0.0, 1.167], ["P", 0.3333, 0.6667, -2.155], ["P", 0.6667, 0.3333, 2.155]], "relaxed_in": "r²SCAN+rVV10"}, "bulk_crystal": {"cell": {"a": 3.527, "c": 22.805}, "sites": [["Si", "6c", 0, 0, 0.0512], ["P", "6c", 0, 0, 0.2388]], "relaxed_in": "r²SCAN+rVV10", "starting_structure": "a calculated one from the Alexandria database"}}, "values": {"exfoliation_energy_meV_per_Å2": 17.7, "exfoliation_energy_meV_per_atom": 48, "layer_band_gap_eV": 1.96, "layer_gap_is_direct": false, "layer_least_direct_gap_eV": 2.63, "layer_valence_top_at": "a point near k = (0.08, 0.06)", "layer_conduction_bottom_at": "M", "layer_band_gap_hse06_eV": 2.4, "layer_ionisation_energy_eV": 6.13, "layer_electron_affinity_eV": 4.18, "layer_magnetic_order": "none", "layer_thickness_between_outermost_nuclei_Å": 4.31, "layer_strain_when_freed_percent": 0.0, "layer_spacing_in_the_crystal_Å": 7.6, "shortest_contact_between_layers_Å": 3.87}, "ground_state": {"method": "r²SCAN+rVV10", "program": "dft", "energy_above_hull_meV_per_atom": 0, "magnetic_order": "none"}, "notes_on_the_results": {"notes": ["Where the edges lie is less sure than the gap, since other valleys may come close.", "In HSE06, by the DFT code, at the same positions and without spin–orbit coupling, the layer's gap is 2.40 eV, indirect by 0.72 eV. The crystal's gap in HSE06 is 1.10 eV.", "The shortest contact between the crystal's layers is P–P, which may be partly a chemical bond, unlike those in the van der Waals crystals of our tests.", "The remaining notes are on the crystal's structure and ground state.", "At its size, the gap in r²SCAN+rVV10 is typically 20 to 40% too narrow, by our tests, and can be under half the real one."]}, "run_times": {"this_property": ["r²SCAN+rVV10 single point, 7 runs (4 atoms): from 5 s to 10 s (both of those: 405 k-points) on 4 vCPUs (AMD EPYC), summing to 48 s.", "r²SCAN+rVV10 relaxation in a fixed cell, 2 runs (4 atoms, 81 k-points, cell with vacuum): 7 s (2 steps) and 8 s (5 steps) on 4 vCPUs (AMD EPYC).", "r²SCAN+rVV10 single point with band energies, 2 runs (4 atoms, 49 k-points, cell with vacuum): 7 s (bands at 40 k-points) and 7 s (bands at 19 k-points) on 4 vCPUs (AMD EPYC).", "HSE06 single point with band energies, 2 runs (4 atoms): 9 s (256 k-points, bands at 2 k-points) and 10 s (98 k-points, bands at 3 k-points, cell with vacuum) on 16 vCPUs (AMD EPYC).", "Together these used 10 vCPU-minutes."]}}